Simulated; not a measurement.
{"formula": "TaBr2Cl2", "space_group": "Immm", "property": "Bader charges", "method": {"name": "r²SCAN+rVV10, with Bader's analysis of the density", "program": "our DFT code", "known_error": "In our tests on over 100 crystals, our DFT code's and VASP's mean charges of an element differed by 0.01 e in the median, and by about 0.3 e at most, in perchlorates, where our DFT code's match a calculation with all the electrons."}, "notes": ["Sites are numbered by element in the order of the structure's list, and are given only where an element's atoms differ by 0.05 e or more.", "A Bader charge is not an oxidation state: in a salt it's usually smaller, and in an alloy it also counts how the atoms share the space.", "Our own script averages the atoms' charges, and gives any maximum of the density on a bond between two like atoms of a non-metal or metalloid to those atoms.", "The values leave out spin–orbit coupling.", "The remaining notes are on the crystal's structure and ground state.", "The gap of a halide in r²SCAN+rVV10 is typically 25 to 35% too narrow, by our tests."], "structure": {"cell": {"a": 7.018, "b": 8.089, "c": 9.356}, "sites": [["Ta", "4e", 0.2145, 0, 0], ["Br", "4i", 0, 0, 0.2214], ["Br", "4j", 0.5, 0, 0.1905], ["Cl", "8n", 0.2404, 0.2844, 0]], "relaxed_in": "r²SCAN+rVV10", "starting_structure": "a calculated one from the Alexandria database"}, "values": {"mean_charges_e": {"Ta": 2.07, "Br": -0.48, "Cl": -0.55}, "charges_of_unlike_sites_e": {"Br1": -0.44, "Br2": -0.52}, "mean_basin_volumes_Å3": {"Ta": 12.7, "Br": 31.2, "Cl": 28.8}}, "ground_state": {"method": "r²SCAN+rVV10", "program": "our DFT code", "energy_above_hull_meV_per_atom": 0, "magnetic_order": "none"}, "run_times": {"this_property": ["Our DFT code, r²SCAN+rVV10 single point with Bader charges (10 atoms, 144 k-points): 27 s on 4 vCPUs (Intel Xeon)."]}}